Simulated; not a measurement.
{"formula": "NiIrVS4", "space_group": "Imma", "property": "magnetocrystalline anisotropy and orbital moments", "method": {"name": "r²SCAN with spin–orbit coupling, in the projected form, by second variation, summed by tetrahedra, without the spins' canting", "program": "dft", "known_error": "On 20 ferromagnetic metals in our tests, given their measured structures and orders, it had the measured easy direction for 16 and the anisotropy constant within a factor of two for 10, but another order can reverse its sign. r²SCAN has no unique form for spins that can tilt. On 60 random magnets with small cells, in the DFT code but with smearing, older PAW data and coarser k-meshes, the spin–orbit part in its multicollinear form, which we trust less, differed from the projected form's by a median of 21%, and had the other sign for 6."}, "notes": ["These values belong to the calculated collinear order, which may well not be the real one, and another order would have others.", "With so heavy an element, second variation can be a third off a self-consistent result.", "The anisotropy is for 0 K, and includes the dipolar energy. We haven't tested the orbital moments against measurements.", "An element's sites are numbered as they come in the structure.", "The remaining notes are on the crystal's structure and ground state.", "Without a U, r²SCAN can turn an insulating sulfide or selenide with moments into a metal, as r²SCAN did GaV₄S₈ in our tests, though most such metals had no gap in HSE06 either.", "r²SCAN can give a metal moments that are too large, or that the real one lacks, and can choose the wrong order."], "values": {"anisotropy_constant_MJ_per_m3": 2.1, "anisotropy_energy_meV_per_magnetic_atom": 0.76, "easy_axis": "c", "hard_axis": "b", "direction_is_clear_of_the_k_point_error": true, "orbital_moments_μB": {"spins along c": {"Ni": 0.079, "Ir": -0.013, "V": -0.025, "S1": -0.001, "S2": 0.007}, "spins along a": {"Ni": 0.049, "Ir": 0.013, "V": -0.034, "S1": 0.003, "S2": 0.005}}}, "structure": {"cell": {"a": 6.699, "b": 7.196, "c": 9.661}, "sites": [["Ni", "4e", 0, 0.25, 0.6355], ["Ir", "4a", 0, 0, 0], ["V", "4c", 0.25, 0.25, 0.25], ["S", "8h", 0, 0.0129, 0.2466], ["S", "8i", 0.2343, 0.25, 0.0002]], "relaxed_in": "r²SCAN", "starting_structure": "a calculated one from the Alexandria database"}, "ground_state": {"method": "r²SCAN", "program": "dft", "energy_above_hull_meV_per_atom": 30, "magnetic_order": "ferrimagnetic"}, "notes_on_the_results": {"notes": ["In the calculated order, spins are parallel out to 4.01 Å, and opposed in all of the Ni–V pairs at 4.08 Å and in all at 4.12 Å. The real crystal's pattern can be another.", "Spin–orbit coupling is added to the collinear state by second variation. In r²SCAN the spin moments within atomic spheres are Ni −0.99, V 1.57, S1 −0.09, S2 −0.09 μB. The magnetic atoms are taken to be those of Ni and V.", "The easiest direction is c. Spins along a cost 0.76 meV per magnetic atom more, and along b, the hardest, 1.40. The barrier between the first two is K = 2.10 MJ/m³, to within about 0.10 from the k-points and how they are summed.", "In meV per magnetic atom, the energy along a less that along c is made of +0.70 from spin–orbit coupling in second variation with smearing, +0.07 from removing the smearing and −0.01 from the dipolar fields between the atoms (without a sample's shape). Half the change in each element's spin–orbit energy is Ni +0.01, Ir +0.56, V −0.01, S +0.04. That splits what two elements cause together equally between them, and would add up to the first part if second order were exact.", "Orbital moments are means over a site's atoms, projected on orthogonalised (Löwdin) atomic orbitals, in second variation, and positive where parallel to the atom's spin.", "The dipolar part is summed over the spin density of the run without spin–orbit coupling. It leaves out each atom's field on itself, taking an atom to be all the points that lie nearest to it.", "In its projected form, r²SCAN sees the spin density only along the direction that is being tested, so a tilt of the spins away from that direction has no exchange field. Symmetry lets the spins cant when they lie along some of these directions. The projected form leaves out the energy of that canting, which can exceed the whole anisotropy, and reverse its sign.", "The finest k-mesh has 5,184 points. The directions' energies are summed on it by tetrahedra, which have no smearing but converge more slowly with the k-mesh. The density, the spin and orbital moments and the elements' shares have a Gaussian smearing of 0.1 eV. The PAW data and the cutoff, of 627 eV, are the defaults of the DFT code."]}, "run_times": {"this_property": ["r²SCAN single point (14 atoms, 192 k-points, spin-polarised): 66 s on 4 vCPUs (Intel Xeon).", "NumPy and SciPy, dipolar sum over the spin density: 19 s on 4 vCPUs (Intel Xeon).", "r²SCAN single point with force-theorem magnetic anisotropy, continued from the converged state, 2 runs (14 atoms, 192 k-points, spin-polarised): 8.6 min (1,536-point k-mesh for the non-self-consistent bands) and 15 min (5,184-point k-mesh for the non-self-consistent bands) on 4 vCPUs (Intel Xeon).", "Together these used 1.7 vCPU-hours."]}}